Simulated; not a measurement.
{"formula": "K2ThF6", "space_group": "P-62m", "property": "Seebeck coefficient against doping and temperature", "of": {"carriers": "holes"}, "method": {"name": "Boltzmann equation at a constant relaxation time, on r²SCAN's bands with spin–orbit coupling", "program": "The DFT code and BoltzTraP2 26.3.1", "known_error": "In our only tests with gaps over 1 eV in r²SCAN, on three oxides and TiCoSb, whose gaps reach 2.2 eV, it fell short of all 14 measured coefficients, typically by a third."}, "notes": ["BoltzTraP2 interpolated the bands from 52 k-points that symmetry leaves distinct, and misses further points near the edges by about 2 meV.", "Each mass is that of one parabolic band with as many holes and the same conductivity or Seebeck coefficient.", "The values without an axis are for grains of all orientations side by side.", "While one sign of carrier conducts, the coefficient depends on how the relaxation time changes with energy, and not on its length. The second set of values has scattering in proportion to the density of states, which in doped crystals missed measurements by more, nearly always falling short, and sometimes had the wrong sign.", "Doping only moves the Fermi level in the static crystal's bands, which is crude at 10²¹ per cm³. Phonon drag and polarons are left out, and whether the crystal can be so doped or so heated isn't calculated.", "The remaining notes are on the crystal's structure and ground state.", "The gap of a halide in r²SCAN is typically 25 to 35% too narrow, by our tests."], "caution": "Some of these results are doubtful; see the notes after them.", "values": {"net_doping_per_cm3": [1e+18, 1e+19, 1e+20, 1e+21], "seebeck_coefficient_microvolt_per_K": {"300 K": [774, 576, 378, 184], "600 K": [849, 651, 453, 256], "900 K": [897, 699, 501, 304]}, "seebeck_coefficient_with_scattering_by_density_of_states_microvolt_per_K": {"300 K": [731, 533, 336, 148], "600 K": [810, 612, 414, 218], "900 K": [862, 664, 466, 269]}, "seebeck_coefficient_by_axis_microvolt_per_K": {"a": {"300 K": [785, 586, 388, 190], "600 K": [836, 638, 439, 240], "900 K": [868, 669, 471, 272]}, "c": {"300 K": [766, 568, 370, 179], "600 K": [859, 661, 463, 269], "900 K": [916, 718, 520, 324]}}, "conductivity_over_relaxation_time_1e18_per_ohm_m_s": {"300 K": [0.0035, 0.035, 0.35, 3.1], "600 K": [0.0021, 0.021, 0.21, 2.0], "900 K": [0.0015, 0.015, 0.15, 1.4]}, "conductivity_over_relaxation_time_by_axis_1e18_per_ohm_m_s": {"a": {"300 K": [0.0023, 0.023, 0.23, 2.1], "600 K": [0.0014, 0.014, 0.14, 1.3], "900 K": [0.00088, 0.0088, 0.087, 0.83]}, "c": {"300 K": [0.0059, 0.059, 0.58, 5.1], "600 K": [0.0035, 0.035, 0.35, 3.3], "900 K": [0.0027, 0.027, 0.27, 2.6]}}, "fermi_level_below_the_valence_band_top_eV": {"300 K": [-0.18, -0.12, -0.06, 0.01], "600 K": [-0.42, -0.3, -0.18, -0.06], "900 K": [-0.68, -0.5, -0.32, -0.14]}, "conductivity_mass_in_electron_masses": {"300 K": [8.0, 8.1, 8.1, 9.0], "600 K": [13, 13, 14, 14], "900 K": [19, 19, 19, 20]}, "seebeck_mass_in_electron_masses": {"300 K": [8.8, 8.8, 8.8, 8.3], "600 K": [7.9, 7.9, 7.9, 7.7], "900 K": [7.6, 7.6, 7.6, 7.5]}, "highest_power_factor_over_relaxation_time_1e10_W_per_m_K2_s": {"300 K": 11, "600 K": 13, "900 K": 13}, "doping_at_that_power_factor_per_cm3": {"300 K": 1e+21, "600 K": 1e+21, "900 K": 1e+21}, "seebeck_coefficient_at_that_power_factor_microvolt_per_K": {"300 K": 184, "600 K": 256, "900 K": 304}, "gap_of_these_bands_eV": 7.17}, "structure": {"cell": {"a": 6.56, "c": 3.819}, "sites": [["K", "2c", "1/3", "2/3", 0], ["Th", "1b", 0, 0, 0.5], ["F", "3f", 0.2298, 0, 0], ["F", "3g", 0.6506, 0, 0.5]], "relaxed_in": "r²SCAN", "starting_structure": "a calculated one from the Materials Project"}, "ground_state": {"method": "r²SCAN", "program": "dft", "energy_above_hull_meV_per_atom": 0, "magnetic_order": "none"}, "notes_on_the_results": {"notes": ["The holes are so heavy that they may hop rather than move in bands, which the calculation assumes.", "The bands have a gap of 7.17 eV, against a gap of 7.25 eV without spin–orbit coupling. r²SCAN puts empty f bands too low and filled ones too high, so these results would be unreliable if the narrow f bands of Th lay near a band edge, which this calculation doesn't tell.", "Within 0.3 eV of their top, the valence bands have maxima at a point near k = (0.33, 0.33, 0.37) (2 valleys, in one spin–orbit branch), at H (one valley, in one spin–orbit branch, 0.03 eV lower), at Γ (one valley, shared by 2 bands, 0.09 eV lower), at L (one valley, 0.15 eV lower) and further off at other points. Here k is in the reciprocal axes of the conventional cell. Valleys with a barrier of under 15 meV between them count as one. Where the coupling parts the spins, a valley that is named for a point may lie beside it.", "The highest power factor is sought among the dopings of 10¹⁷ to 10²¹ per cm³ that give the coefficient the carriers' own sign, and leave the Fermi level within 0.5 eV of the gap. At 300, 600 and 900 K it is still rising at one of those limits.", "The remaining notes are on the crystal's structure and ground state.", "Learned potentials relaxed some other structures of this formula and put them higher, and DFT didn't calculate them, so one may still be lower."]}, "run_times": {"this_property": ["r²SCAN+SOC single point with band energies, 2 runs (9 atoms, 96 k-points): 13 s (bands at 42 k-points) and 22 s (bands at 50 k-points) on 16 vCPUs (Intel Xeon).", "BoltzTraP2, band interpolation and Boltzmann transport (9 atoms, 36 bands, 52 irreducible k-points): 17 s on 4 vCPUs (AMD EPYC).", "BoltzTraP2, band interpolation and search for valleys (9 atoms, 36 bands, 52 irreducible k-points): 4 s on 4 vCPUs (AMD EPYC).", "Together these used 11 vCPU-minutes."]}}